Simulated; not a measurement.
{"formula": "NaB3H8", "space_group": "Pmn2_1", "property": "Bader charges", "method": {"name": "r²SCAN+rVV10, with Bader's analysis of the density", "program": "our DFT code", "known_error": "In our tests on over 100 crystals, our DFT code's and VASP's mean charges of an element differed by 0.01 e in the median, and by about 0.3 e at most, in perchlorates, where our DFT code's match a calculation with all the electrons."}, "notes": ["Sites are numbered by element in the order of the structure's list, and are given only where an element's atoms differ by 0.05 e or more.", "A Bader charge is not an oxidation state: in a salt it's usually smaller, and in an alloy it also counts how the atoms share the space.", "Our own script averages the atoms' charges, and gives any maximum of the density on a bond between two like atoms of a non-metal or metalloid to those atoms.", "The remaining notes are on the crystal's structure and ground state.", "The gap in r²SCAN+rVV10 is typically 20 to 30% too narrow, by our tests."], "caution": "The crystal's structure or ground state is in some doubt; see the notes after the results.", "structure": {"cell": {"a": 7.587, "b": 5.768, "c": 4.394}, "sites": [["Na", "2a", 0, 0.0698, 0], ["B", "2a", 0, 0.496, 0.3828], ["B", "4b", 0.117, 0.7478, 0.5036], ["H", "2a", 0, 0.3206, 0.5338], ["H", "2a", 0, 0.4669, 0.1116], ["H", "4b", 0.1747, 0.7689, 0.7575], ["H", "4b", 0.1806, 0.5525, 0.4315], ["H", "4b", 0.1845, 0.8719, 0.3156]], "relaxed_in": "r²SCAN+rVV10", "starting_structure": "a measured one from the Crystallography Open Database"}, "values": {"mean_charges_e": {"Na": 0.9, "B": 1.39, "H": -0.64}, "charges_of_unlike_sites_e": {"B1": 1.64, "B2": 1.27}, "mean_basin_volumes_Å3": {"Na": 9.5, "B": 4.7, "H": 9.1}}, "ground_state": {"method": "r²SCAN+rVV10", "program": "our DFT code", "energy_above_hull_meV_per_atom": 56, "magnetic_order": "none"}, "notes_on_the_results": {"notes": ["The remaining notes are on the crystal's structure and ground state.", "Its volume ends 8% smaller than in the measured structure from which it began, which is beyond the usual error."]}, "run_times": {"this_property": ["Our DFT code, r²SCAN+rVV10 single point with Bader charges (24 atoms, 200 k-points): 13 s on 16 vCPUs (AMD EPYC)."]}}